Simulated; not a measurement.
{"formula": "PrZn2", "space_group": "Imma", "property": "optical response and colour of a metal", "method": {"name": "r²SCAN", "program": "our DFT code", "known_error": "In our tests on 21 metals, its reflectance near 633 nm missed the measured one by 4 percentage points in the median, but by 19 to 28 in copper, TiN and AuAl₂, and in an earlier test by 38 in VN."}, "notes": ["The spectrum is that of independent particles, without local fields or spin–orbit coupling. The free electrons' damping isn't calculated, but taken as 0.1 eV. The transitions between bands are smeared by 0.1 eV, and their lifetimes, which would smooth peaks and dips, are left out.", "A reflectance is a flat surface's at normal incidence, and the colour is that of its mirror reflection in daylight. They and ε are means over polarisations. The film is free-standing and has that mean ε, and the sunlight is AM1.5G. The sphere is far smaller than the wavelength, and a value for a range is a mean over photon energy.", "The 4f electrons of Pr are held in the core, so every transition from or to them is missing.", "The lowest plasmon is taken as the first energy at which ε₁ rises through zero with an ε₂ under 2, or under 5 if that zero is sharp. The strongest peak of energy loss can lie far higher. Over 8 eV ε₁ often grazes zero, so the plasmon can be many eV wide, and another zero could have counted. Its energy hasn't been tested against measurement.", "The remaining notes are on the crystal's structure and ground state.", "Pr is calculated as trivalent, with its 4f electrons held in the core, so their moment and levels are left out. Its PAW file is pslibrary's, regenerated with an added f projector that was set by agreement with VASP."], "caution": "The crystal's structure or ground state is in some doubt; see the notes after the results.", "values": {"unscreened_plasma_energy_of_free_electrons_eV": 3.84, "least_unscreened_plasma_energy_over_polarisations_eV": 3.71, "polarisation_of_plasmon_and_onset": "none, as they are those of the mean ε", "lowest_plasmon_eV": 12.53, "interband_onset_eV": null, "reflectance_percent": {"450 nm": 48, "550 nm": 53, "633 nm": 58, "650 nm": 58}, "permittivity_at_633_nm": {"ε1": -4.9, "ε2": 18}, "interband_ε2": {"0.5 eV": 46, "0.75 eV": 51, "1 eV": 39, "1.25 eV": 30, "1.5 eV": 23, "2 eV": 18, "3 eV": 11, "5 eV": 7.3}, "plasmonic_quality_−ε1/ε2_at_633_nm": 0.27, "colour_CIELAB": {"L*": 78, "a*": 3, "b*": 6, "C*": 7}, "sunlight_absorbed_by_an_opaque_piece_percent": 40, "daylight_through_a_10_nm_film_percent": 30, "width_of_hyperbolic_range_eV": 0.0, "absorption_of_a_small_sphere_in_water_um2_per_um3": {"400 to 700 nm": 20, "700 to 1350 nm": 5.5}, "mean_interband_ε2_from_800_to_2500_nm": 38}, "structure": {"cell": {"a": 4.597, "b": 7.521, "c": 7.465}, "sites": [["Pr", "4e", 0, 0.25, 0.0399], ["Zn", "8h", 0, 0.058, 0.6646]], "relaxed_in": "r²SCAN", "starting_structure": "a calculated one from the Materials Project"}, "ground_state": {"method": "r²SCAN", "program": "our DFT code", "energy_above_hull_meV_per_atom": 0, "magnetic_order_without_4f_moments": "none"}, "notes_on_the_results": {"notes": ["The free electrons' plasma energy is 3.84 eV (4.0 along a, 3.7 along b and 3.8 along c). With the transitions between bands, the lowest plasmon lies at 12.53 eV, where the mean ε₁ rises through zero and ε₂, with the free electrons' part, is 0.43.", "The mean ε₂ of the transitions between bands is already over 1 at 0.3 eV, the lowest energy that is looked at, so no onset is given. A clear window, in which it stays under 1 just above the plasmon, is looked for only where the plasmon lies under 5 eV.", "At 633 nm, by axis, ε is −2.1 + 13i along a, −7.7 + 14i along b and −4.9 + 27i along c. Depending on the polarisation, it reflects 50% along a, 61% along b and 62% along c, a contrast of 12 points.", "The absorption of a small sphere of it in water has no strong, clear peak between 0.5 and 5 eV, but rises to 75 μm² per μm³ by 5 eV. The sphere's plasmon needs ε₁ near −3.5 and a small ε₂.", "From 2.31 eV to 3.86 eV, ε₁ is negative for one polarisation and positive for another. But to count as hyperbolic it has to be larger in size than ε₂ in both, and no such range is 0.05 eV wide. Within that stretch it comes nearest at 2.87 eV, where ε is 3.7 + 11i along a, −2.6 + 12i along b and −3.3 + 9.7i along c.", "The remaining notes are on the crystal's structure and ground state.", "Only estimates put some other structures of this formula higher, so one may still be lower. They rest partly on a stored DFT result in VASP's r²SCAN, shifted by a fit to the scale of our DFT code's r²SCAN, and partly on a structure that a learned potential relaxed, and DFT didn't."]}, "run_times": {"this_property": ["Our DFT code, r²SCAN single point with independent-particle optics (6 atoms, 500 k-points, 48 empty bands): 9.8 min on 4 vCPUs (AMD EPYC)."]}}